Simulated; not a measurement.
{"material": "amorphous Ge₀.₅Ta₀.₅O₁.₉₃N₀.₂₁ on GaN", "family": "amorphous insulators on GaN and silicon carbide", "design": {"channel": "GaN", "host": "Ta", "guest": "Ge", "share": 0.5, "nitrogen": 0.1}, "what": "one periodic stack of amorphous Ge₀.₅Ta₀.₅O₁.₉₃N₀.₂₁ and GaN(0001), with two interfaces", "formula": "Ga120Ta18Ge18H18N128O78", "method": "Quenched from the melt with the learned potential PET-MAD, and partly relaxed in r²SCAN with the channel's inner planes held. The barriers use this stack's line-up, HSE06 edges for the channel, and dielectric-dependent PBE0 edges for the vibrating glass. The channel is two mirrored halves, whose backs are capped with hydrogen and face each other across a gap.", "check_against_measurements": {"summary": "Barriers for holes were compared with 18 photoemission values from three groups, mostly of simple oxides on GaN. A change of insulator within one group's values was 0.63 eV off, against 1.03 eV for predicting no change, but among the metal oxides alone it was hardly better than predicting no change. Barriers for electrons failed the same check (1.6 eV off, no better than no change), and oxynitrides, the interface's own dipole and the other properties are unchecked.", "properties": {"barrier for holes": {"bar": "missed, with an error in a change of 0.63 eV, where 0.5 was allowed and predicting no change gives 1.03", "least_change_taken_as_resolved": "0.65 eV"}}, "failed": {"barrier for electrons": "an error in a change of 1.63 eV, against a bar of 0.50 and 1.60 for predicting no change"}}, "known_limit": "Against 12 measured cases on GaN and SiC, ten of this method's conduction edges were within about 0.8 eV, as often high as low. MgO's was about 3 eV too low, and that of an oxide of Al and Ti 1.5 eV too high. So a change in the barrier for electrons between insulators was no better than predicting none.", "caveats": ["By our own rule, a cell is partly crystallised if its cations' strongest Bragg peak is over half a perfect crystal's. Glassy ones have 0.15 to 0.4 of it, and some lie between.", "The hybrid's gaps of these glasses can miss those of real films by about 2 eV either way. Silica's is 9.9 eV against a measured 8.9 (Afanas'ev and Stesmans, 2000), and MgO's barriers on GaN are 2.3 eV for holes and 0.1 for electrons, against a measured 1.2 and 2.8 (Supardan and colleagues, 2019)."], "against_photoemission": "This very pair wasn't compared. In the check's Ta₂O₅ on GaN, the insulator's conduction edge over the channel's valence edge is 0.78 eV above one group's measured value, and the barrier for holes is 0.44 eV above one group's measured value. Nitrogen moves the valence edge, and this design may miss by another amount.", "quench_ps": 13.8, "partly_crystallised": false, "strongest_bragg_peak_of_the_cations": 0.229, "barriers_ev": {"electrons": 1.55, "holes": 0.652}, "r2scan_gap_at_one_k_point_ev": 1.601, "largest_force_left_ev_angstrom": 0.054, "structure_from_learned_potential": {"lattice_angstrom": [[9.567, 5.524, 0.0], [-9.567, 5.524, 0.0], [0.0, 0.0, 48.49]], "sites_fractional": [["Ga", 0.0032, 0.5016, 0.576], ["Ga", 0.1752, 0.8296, 0.5829], ["Ga", 0.0018, 0.9965, 0.5792], ["Ga", 0.1679, 0.3335, 0.5761], ["Ga", 0.3382, 0.6664, 0.5757], ["Ga", 0.3198, 0.1569, 0.5809], ["Ga", 0.501, 0.4991, 0.5777], ["Ga", 0.6679, 0.8294, 0.5775], ["Ga", 0.5038, 0.9998, 0.5777], ["Ga", 0.6688, 0.3336, 0.5799], ["Ga", 0.8372, 0.6644, 0.5776], ["Ga", 0.8349, 0.1633, 0.5767], ["N", 0.1709, 0.6675, 0.5648], ["N", 0.3346, 0.998, 0.567], ["N", 0.1621, 0.1648, 0.5645], ["N", 0.3351, 0.4989, 0.5636], ["N", 0.5042, 0.8337, 0.5642], ["N", 0.4954, 0.3254, 0.5679], ["N", 0.6699, 0.6644, 0.5651], ["N", 0.8347, 0.9964, 0.5645], ["N", 0.6696, 0.1689, 0.5655], ["N", 0.8331, 0.4976, 0.5646], ["N", 0.0089, 0.832, 0.5669], ["N", 0.9993, 0.332, 0.565], ["Ga", 0.1674, 0.6682, 0.5249], ["Ga", 0.3326, 0.9992, 0.5261], ["Ga", 0.1661, 0.1659, 0.5248], ["Ga", 0.3337, 0.5, 0.5241], ["Ga", 0.501, 0.8338, 0.5244], ["Ga", 0.4989, 0.3312, 0.5262], ["Ga", 0.6671, 0.6666, 0.5249], ["Ga", 0.8339, 0.9993, 0.5248], ["Ga", 0.6669, 0.1674, 0.5251], ["Ga", 0.8326, 0.4995, 0.5247], ["Ga", 0.0023, 0.8336, 0.526], ["Ga", 0.9999, 0.333, 0.5245], ["N", 0.0, 0.5, 0.5119], ["N", 0.1667, 0.8333, 0.5119], ["N", 0.0, 0.0, 0.5119], ["N", 0.1667, 0.3333, 0.5119], ["N", 0.3333, 0.6667, 0.5119], ["N", 0.3333, 0.1667, 0.5119], ["N", 0.5, 0.5, 0.5119], ["N", 0.6667, 0.8333, 0.5119], ["N", 0.5, 0.0, 0.5119], ["N", 0.6667, 0.3333, 0.5119], ["N", 0.8333, 0.6667, 0.5119], ["N", 0.8333, 0.1667, 0.5119], ["Ga", 0.0, 0.5, 0.4715], ["Ga", 0.1667, 0.8333, 0.4715], ["Ga", 0.0, 0.0, 0.4715], ["Ga", 0.1667, 0.3333, 0.4715], ["Ga", 0.3333, 0.6667, 0.4715], ["Ga", 0.3333, 0.1667, 0.4715], ["Ga", 0.5, 0.5, 0.4715], ["Ga", 0.6667, 0.8333, 0.4715], ["Ga", 0.5, 0.0, 0.4715], ["Ga", 0.6667, 0.3333, 0.4715], ["Ga", 0.8333, 0.6667, 0.4715], ["Ga", 0.8333, 0.1667, 0.4715], ["N", 0.1667, 0.6667, 0.4583], ["N", 0.3333, 1.0, 0.4583], ["N", 0.1667, 0.1667, 0.4583], ["N", 0.3333, 0.5, 0.4583], ["N", 0.5, 0.8333, 0.4583], ["N", 0.5, 0.3333, 0.4583], ["N", 0.6667, 0.6667, 0.4583], ["N", 0.8333, 1.0, 0.4583], ["N", 0.6667, 0.1667, 0.4583], ["N", 0.8333, 0.5, 0.4583], ["N", 0.0, 0.8333, 0.4583], ["N", 1.0, 0.3333, 0.4583], ["Ga", 0.1667, 0.6667, 0.4179], ["Ga", 0.3333, 1.0, 0.4179], ["Ga", 0.1667, 0.1667, 0.4179], ["Ga", 0.3333, 0.5, 0.4179], ["Ga", 0.5, 0.8333, 0.4179], ["Ga", 0.5, 0.3333, 0.4179], ["Ga", 0.6667, 0.6667, 0.4179], ["Ga", 0.8333, 1.0, 0.4179], ["Ga", 0.6667, 0.1667, 0.4179], ["Ga", 0.8333, 0.5, 0.4179], ["Ga", 0.0, 0.8333, 0.4179], ["Ga", 1.0, 0.3333, 0.4179], ["N", 0.0, 0.5, 0.4047], ["N", 0.1667, 0.8333, 0.4047], ["N", 0.0, 0.0, 0.4047], ["N", 0.1667, 0.3333, 0.4047], ["N", 0.3333, 0.6667, 0.4047], ["N", 0.3333, 0.1667, 0.4047], ["N", 0.5, 0.5, 0.4047], ["N", 0.6667, 0.8333, 0.4047], ["N", 0.5, 0.0, 0.4047], ["N", 0.6667, 0.3333, 0.4047], ["N", 0.8333, 0.6667, 0.4047], ["N", 0.8333, 0.1667, 0.4047], ["Ga", 0.0, 0.5, 0.3644], ["Ga", 0.1667, 0.8333, 0.3644], ["Ga", 0.0, 0.0, 0.3644], ["Ga", 0.1667, 0.3333, 0.3644], ["Ga", 0.3333, 0.6667, 0.3644], ["Ga", 0.3333, 0.1667, 0.3644], ["Ga", 0.5, 0.5, 0.3644], ["Ga", 0.6667, 0.8333, 0.3644], ["Ga", 0.5, 0.0, 0.3644], ["Ga", 0.6667, 0.3333, 0.3644], ["Ga", 0.8333, 0.6667, 0.3644], ["Ga", 0.8333, 0.1667, 0.3644], ["N", 0.1667, 0.6667, 0.3512], ["N", 0.3333, 1.0, 0.3512], ["N", 0.1667, 0.1667, 0.3512], ["N", 0.3333, 0.5, 0.3512], ["N", 0.5, 0.8333, 0.3512], ["N", 0.5, 0.3333, 0.3512], ["N", 0.6667, 0.6667, 0.3512], ["N", 0.8333, 1.0, 0.3512], ["N", 0.6667, 0.1667, 0.3512], ["N", 0.8333, 0.5, 0.3512], ["N", 0.0, 0.8333, 0.3512], ["N", 1.0, 0.3333, 0.3512], ["H", 0.3333, 1.0, 0.3301], ["H", 0.1667, 0.1667, 0.3301], ["H", 0.3333, 0.5, 0.3301], ["H", 0.5, 0.8333, 0.3301], ["H", 0.6667, 0.6667, 0.3301], ["H", 0.6667, 0.1667, 0.3301], ["H", 0.8333, 0.5, 0.3301], ["H", 0.0, 0.8333, 0.3301], ["H", 1.0, 0.3333, 0.3301], ["Ga", 0.0022, 0.5082, 0.9993], ["Ga", 0.1696, 0.8496, 0.9961], ["Ga", 0.9974, 0.0004, 0.0024], ["Ga", 0.1675, 0.3376, 0.9995], ["Ga", 0.3289, 0.6679, 0.9999], ["Ga", 0.3397, 0.1765, 0.9991], ["Ga", 0.5058, 0.51, 0.9998], ["Ga", 0.6714, 0.841, 0.9998], ["Ga", 0.506, 0.0131, 0.9989], ["Ga", 0.6746, 0.344, 0.0039], ["Ga", 0.8433, 0.6729, 0.0005], ["Ga", 0.8351, 0.1705, 0.0019], ["N", 0.169, 0.6783, 0.0114], ["N", 0.3383, 0.0076, 0.0123], ["N", 0.1682, 0.1707, 0.012], ["N", 0.3351, 0.505, 0.0128], ["N", 0.4988, 0.8383, 0.0111], ["N", 0.5027, 0.3435, 0.0137], ["N", 0.6748, 0.6753, 0.0124], ["N", 0.8324, 0.0036, 0.0149], ["N", 0.6694, 0.1717, 0.0145], ["N", 0.8417, 0.5079, 0.015], ["N", 0.006, 0.8397, 0.0143], ["N", 0.0018, 0.3401, 0.0127], ["Ga", 0.1668, 0.6691, 0.0526], ["Ga", 0.3333, 0.0001, 0.0527], ["Ga", 0.1673, 0.1673, 0.0531], ["Ga", 0.3337, 0.5006, 0.0534], ["Ga", 0.4997, 0.8343, 0.0528], ["Ga", 0.4995, 0.3344, 0.0537], ["Ga", 0.6684, 0.6679, 0.0532], ["Ga", 0.8329, 0.9999, 0.0544], ["Ga", 0.6665, 0.1663, 0.0542], ["Ga", 0.8353, 0.5015, 0.0544], ["Ga", 0.0015, 0.8336, 0.0538], ["Ga", 0.0004, 0.3347, 0.0533], ["N", 0.0, 0.5, 0.0668], ["N", 0.1667, 0.8333, 0.0668], ["N", 0.0, 0.0, 0.0668], ["N", 0.1667, 0.3333, 0.0668], ["N", 0.3333, 0.6667, 0.0668], ["N", 0.3333, 0.1667, 0.0668], ["N", 0.5, 0.5, 0.0668], ["N", 0.6667, 0.8333, 0.0668], ["N", 0.5, 0.0, 0.0668], ["N", 0.6667, 0.3333, 0.0668], ["N", 0.8333, 0.6667, 0.0668], ["N", 0.8333, 0.1667, 0.0668], ["Ga", 0.0, 0.5, 0.1071], ["Ga", 0.1667, 0.8333, 0.1071], ["Ga", 0.0, 0.0, 0.1071], ["Ga", 0.1667, 0.3333, 0.1071], ["Ga", 0.3333, 0.6667, 0.1071], ["Ga", 0.3333, 0.1667, 0.1071], ["Ga", 0.5, 0.5, 0.1071], ["Ga", 0.6667, 0.8333, 0.1071], ["Ga", 0.5, 0.0, 0.1071], ["Ga", 0.6667, 0.3333, 0.1071], ["Ga", 0.8333, 0.6667, 0.1071], ["Ga", 0.8333, 0.1667, 0.1071], ["N", 0.1667, 0.6667, 0.1203], ["N", 0.3333, 1.0, 0.1203], ["N", 0.1667, 0.1667, 0.1203], ["N", 0.3333, 0.5, 0.1203], ["N", 0.5, 0.8333, 0.1203], ["N", 0.5, 0.3333, 0.1203], ["N", 0.6667, 0.6667, 0.1203], ["N", 0.8333, 1.0, 0.1203], ["N", 0.6667, 0.1667, 0.1203], ["N", 0.8333, 0.5, 0.1203], ["N", 0.0, 0.8333, 0.1203], ["N", 1.0, 0.3333, 0.1203], ["Ga", 0.1667, 0.6667, 0.1607], ["Ga", 0.3333, 1.0, 0.1607], ["Ga", 0.1667, 0.1667, 0.1607], ["Ga", 0.3333, 0.5, 0.1607], ["Ga", 0.5, 0.8333, 0.1607], ["Ga", 0.5, 0.3333, 0.1607], ["Ga", 0.6667, 0.6667, 0.1607], ["Ga", 0.8333, 1.0, 0.1607], ["Ga", 0.6667, 0.1667, 0.1607], ["Ga", 0.8333, 0.5, 0.1607], ["Ga", 0.0, 0.8333, 0.1607], ["Ga", 1.0, 0.3333, 0.1607], ["N", 0.0, 0.5, 0.1739], ["N", 0.1667, 0.8333, 0.1739], ["N", 0.0, 0.0, 0.1739], ["N", 0.1667, 0.3333, 0.1739], ["N", 0.3333, 0.6667, 0.1739], ["N", 0.3333, 0.1667, 0.1739], ["N", 0.5, 0.5, 0.1739], ["N", 0.6667, 0.8333, 0.1739], ["N", 0.5, 0.0, 0.1739], ["N", 0.6667, 0.3333, 0.1739], ["N", 0.8333, 0.6667, 0.1739], ["N", 0.8333, 0.1667, 0.1739], ["Ga", 0.0, 0.5, 0.2142], ["Ga", 0.1667, 0.8333, 0.2142], ["Ga", 0.0, 0.0, 0.2142], ["Ga", 0.1667, 0.3333, 0.2142], ["Ga", 0.3333, 0.6667, 0.2142], ["Ga", 0.3333, 0.1667, 0.2142], ["Ga", 0.5, 0.5, 0.2142], ["Ga", 0.6667, 0.8333, 0.2142], ["Ga", 0.5, 0.0, 0.2142], ["Ga", 0.6667, 0.3333, 0.2142], ["Ga", 0.8333, 0.6667, 0.2142], ["Ga", 0.8333, 0.1667, 0.2142], ["N", 0.1667, 0.6667, 0.2274], ["N", 0.3333, 1.0, 0.2274], ["N", 0.1667, 0.1667, 0.2274], ["N", 0.3333, 0.5, 0.2274], ["N", 0.5, 0.8333, 0.2274], ["N", 0.5, 0.3333, 0.2274], ["N", 0.6667, 0.6667, 0.2274], ["N", 0.8333, 1.0, 0.2274], ["N", 0.6667, 0.1667, 0.2274], ["N", 0.8333, 0.5, 0.2274], ["N", 0.0, 0.8333, 0.2274], ["N", 1.0, 0.3333, 0.2274], ["H", 0.3333, 1.0, 0.2485], ["H", 0.1667, 0.1667, 0.2485], ["H", 0.3333, 0.5, 0.2485], ["H", 0.5, 0.8333, 0.2485], ["H", 0.6667, 0.6667, 0.2485], ["H", 0.6667, 0.1667, 0.2485], ["H", 0.8333, 0.5, 0.2485], ["H", 0.0, 0.8333, 0.2485], ["H", 1.0, 0.3333, 0.2485], ["O", 0.7675, 0.7849, 0.7171], ["N", 0.1591, 0.8746, 0.9572], ["O", 0.6352, 0.5878, 0.8591], ["O", 0.9033, 0.5957, 0.6675], ["O", 0.0409, 0.0911, 0.7399], ["N", 0.3931, 0.8649, 0.8687], ["Ta", 0.7067, 0.5908, 0.8245], ["Ge", 0.6503, 0.094, 0.7295], ["O", 0.0428, 0.1611, 0.6565], ["O", 0.7007, 0.7755, 0.8142], ["O", 0.9396, 0.7912, 0.915], ["O", 0.3548, 0.6631, 0.6141], ["O", 0.9323, 0.9478, 0.9667], ["O", 0.5452, 0.4913, 0.8037], ["Ta", 0.5956, 0.7146, 0.7331], ["O", 0.0101, 0.5223, 0.614], ["Ta", 0.3259, 0.4783, 0.635], ["Ta", 0.6705, 0.9061, 0.7978], ["O", 0.013, 0.8769, 0.6571], ["N", 0.885, 0.345, 0.8666], ["O", 0.4246, 0.8523, 0.6605], ["O", 0.1115, 0.8885, 0.7664], ["O", 0.5072, 0.3491, 0.7039], ["Ge", 0.887, 0.3685, 0.9036], ["Ta", 0.0108, 0.6855, 0.9358], ["O", 0.2421, 0.3959, 0.8675], ["O", 0.1349, 0.0846, 0.9232], ["Ta", 0.4394, 0.5064, 0.8726], ["Ge", 0.8957, 0.1715, 0.6495], ["O", 0.7853, 0.558, 0.7168], ["O", 0.2762, 0.3774, 0.7793], ["O", 0.2382, 0.5708, 0.6587], ["O", 0.7073, 0.3636, 0.6177], ["Ta", 0.8679, 0.4657, 0.6388], ["O", 0.6668, 0.8297, 0.6164], ["O", 0.8195, 0.1329, 0.9646], ["Ta", 0.1834, 0.5112, 0.7085], ["O", 0.1852, 0.7365, 0.9143], ["O", 0.8406, 0.6579, 0.6159], ["Ge", 0.6516, 0.9698, 0.6296], ["O", 0.4965, 0.8664, 0.9227], ["O", 0.1568, 0.3407, 0.9617], ["N", 0.3721, 0.1904, 0.9605], ["O", 0.0041, 0.4159, 0.7057], ["O", 0.4296, 0.326, 0.8763], ["O", 0.2705, 0.1126, 0.7233], ["O", 0.2359, 0.364, 0.7087], ["Ge", 0.7789, 0.2609, 0.7823], ["O", 0.2224, 0.8165, 0.8167], ["O", 0.7933, 0.068, 0.7243], ["O", 0.6384, 0.8464, 0.9608], ["O", 0.5489, 0.0709, 0.9597], ["Ta", 0.1719, 0.4771, 0.7849], ["O", 0.3089, 0.627, 0.801], ["Ge", 0.4477, 0.4209, 0.773], ["O", 0.853, 0.0179, 0.7825], ["Ta", 0.0728, 0.7491, 0.794], ["Ta", 0.4863, 0.6864, 0.9417], ["O", 0.5228, 0.9927, 0.6152], ["O", 0.2031, 0.8049, 0.6207], ["O", 0.8942, 0.326, 0.6554], ["Ta", 0.319, 0.2609, 0.6961], ["O", 0.0559, 0.5828, 0.7834], ["O", 0.7593, 0.3921, 0.7655], ["O", 0.3115, 0.6326, 0.9577], ["Ta", 0.6423, 0.3908, 0.7351], ["O", 0.4932, 0.9636, 0.7161], ["O", 0.5168, 0.5651, 0.9628], ["O", 0.4635, 0.6964, 0.7054], ["O", 0.2146, 0.0798, 0.6129], ["N", 0.7523, 0.1904, 0.8157], ["N", 0.0656, 0.402, 0.9081], ["O", 0.482, 0.5103, 0.6146], ["O", 0.7358, 0.4406, 0.8313], ["O", 0.7498, 0.1992, 0.9161], ["O", 0.891, 0.6614, 0.965], ["O", 0.8076, 0.9814, 0.9161], ["Ge", 0.2592, 0.0395, 0.9393], ["O", 0.3571, 0.3913, 0.6633], ["Ge", 0.2849, 0.7315, 0.6388], ["O", 0.7537, 0.7312, 0.665], ["O", 0.9041, 0.7053, 0.8118], ["Ge", 0.4035, 0.8157, 0.6963], ["Ge", 0.1252, 0.4526, 0.9425], ["O", 0.2537, 0.1214, 0.6683], ["Ta", 0.6911, 0.0399, 0.9373], ["N", 0.5597, 0.5429, 0.7463], ["Ge", 0.4797, 0.208, 0.889], ["Ge", 0.7341, 0.2849, 0.8438], ["Ta", 0.3561, 0.7625, 0.8378], ["Ge", 0.1182, 0.053, 0.6437], ["O", 0.6659, 0.2489, 0.7176], ["O", 0.9464, 0.2849, 0.7659], ["O", 0.9459, 0.962, 0.6166], ["Ta", 0.0892, 0.4226, 0.8577], ["O", 0.1649, 0.6075, 0.8528], ["O", 0.4312, 0.6412, 0.8502], ["O", 0.4659, 0.5944, 0.9075], ["O", 0.6505, 0.098, 0.7657], ["O", 0.1785, 0.3483, 0.6141], ["O", 0.8171, 0.1297, 0.615], ["O", 0.6919, 0.3636, 0.9669], ["Ge", 0.9122, 0.1194, 0.7527], ["Ta", 0.9507, 0.952, 0.9296], ["O", 0.7345, 0.0281, 0.6619], ["O", 0.2098, 0.5345, 0.7467], ["Ge", 0.1143, 0.9828, 0.7367], ["O", 0.2286, 0.7105, 0.7031], ["N", 0.3596, 0.0427, 0.9083], ["Ta", 0.8726, 0.7156, 0.6935], ["O", 0.5893, 0.8147, 0.764], ["O", 0.0367, 0.5283, 0.9602], ["O", 0.4831, 0.293, 0.7606], ["O", 0.0783, 0.3783, 0.82], ["O", 0.5858, 0.3077, 0.9166], ["Ge", 0.3501, 0.8726, 0.9029], ["O", 0.5773, 0.1876, 0.8629], ["Ge", 0.5478, 0.24, 0.9498], ["O", 0.8886, 0.5201, 0.9147], ["O", 0.0333, 0.8464, 0.7124], ["O", 0.5182, 0.8945, 0.8163], ["Ge", 0.8575, 0.7998, 0.6354]]}, "structure_after_r2scan": {"lattice_angstrom": [[9.567, 5.524, 0.0], [-9.567, 5.524, 0.0], [0.0, 0.0, 48.49]], "sites_fractional": [["Ga", 0.9985, 0.4989, 0.5768], ["Ga", 0.1706, 0.8271, 0.5832], ["Ga", 0.0046, 0.9948, 0.5807], ["Ga", 0.1639, 0.3305, 0.5756], ["Ga", 0.3352, 0.6632, 0.5751], ["Ga", 0.3129, 0.1515, 0.5808], ["Ga", 0.4971, 0.4957, 0.578], ["Ga", 0.6664, 0.8284, 0.578], ["Ga", 0.5004, 0.9973, 0.5776], ["Ga", 0.6641, 0.33, 0.5797], ["Ga", 0.8324, 0.6621, 0.5782], ["Ga", 0.8299, 0.1582, 0.5778], ["N", 0.1672, 0.6646, 0.5652], ["N", 0.3306, 0.9947, 0.5671], ["N", 0.1599, 0.1636, 0.5639], ["N", 0.3322, 0.4959, 0.5634], ["N", 0.5025, 0.8315, 0.5644], ["N", 0.491, 0.3219, 0.5678], ["N", 0.6652, 0.6622, 0.5653], ["N", 0.8339, 0.9941, 0.5652], ["N", 0.6662, 0.1657, 0.5655], ["N", 0.8293, 0.4956, 0.5648], ["N", 0.0049, 0.8281, 0.5671], ["N", 0.9942, 0.3289, 0.5655], ["Ga", 0.1665, 0.6677, 0.5251], ["Ga", 0.3321, 0.9989, 0.5261], ["Ga", 0.1657, 0.1657, 0.5246], ["Ga", 0.3335, 0.4994, 0.524], ["Ga", 0.5013, 0.8337, 0.5245], ["Ga", 0.4981, 0.3308, 0.5262], ["Ga", 0.6667, 0.6665, 0.525], ["Ga", 0.8341, 0.9992, 0.5253], ["Ga", 0.6668, 0.1671, 0.5252], ["Ga", 0.8323, 0.4995, 0.5249], ["Ga", 0.0017, 0.8332, 0.5263], ["Ga", 0.9988, 0.3326, 0.5249], ["N", 0.0, 0.5, 0.5119], ["N", 0.1667, 0.8333, 0.5119], ["N", 0.0, 0.0, 0.5119], ["N", 0.1667, 0.3333, 0.5119], ["N", 0.3333, 0.6667, 0.5119], ["N", 0.3333, 0.1667, 0.5119], ["N", 0.5, 0.5, 0.5119], ["N", 0.6667, 0.8333, 0.5119], ["N", 0.5, 0.0, 0.5119], ["N", 0.6667, 0.3333, 0.5119], ["N", 0.8333, 0.6667, 0.5119], ["N", 0.8333, 0.1667, 0.5119], ["Ga", 0.0, 0.5, 0.4715], ["Ga", 0.1667, 0.8333, 0.4715], ["Ga", 0.0, 0.0, 0.4715], ["Ga", 0.1667, 0.3333, 0.4715], ["Ga", 0.3333, 0.6667, 0.4715], ["Ga", 0.3333, 0.1667, 0.4715], ["Ga", 0.5, 0.5, 0.4715], ["Ga", 0.6667, 0.8333, 0.4715], ["Ga", 0.5, 0.0, 0.4715], ["Ga", 0.6667, 0.3333, 0.4715], ["Ga", 0.8333, 0.6667, 0.4715], ["Ga", 0.8333, 0.1667, 0.4715], ["N", 0.1667, 0.6667, 0.4583], ["N", 0.3333, 1.0, 0.4583], ["N", 0.1667, 0.1667, 0.4583], ["N", 0.3333, 0.5, 0.4583], ["N", 0.5, 0.8333, 0.4583], ["N", 0.5, 0.3333, 0.4583], ["N", 0.6667, 0.6667, 0.4583], ["N", 0.8333, 1.0, 0.4583], ["N", 0.6667, 0.1667, 0.4583], ["N", 0.8333, 0.5, 0.4583], ["N", 0.0, 0.8333, 0.4583], ["N", 1.0, 0.3333, 0.4583], ["Ga", 0.1667, 0.6667, 0.4179], ["Ga", 0.3333, 1.0, 0.4179], ["Ga", 0.1667, 0.1667, 0.4179], ["Ga", 0.3333, 0.5, 0.4179], ["Ga", 0.5, 0.8333, 0.4179], ["Ga", 0.5, 0.3333, 0.4179], ["Ga", 0.6667, 0.6667, 0.4179], ["Ga", 0.8333, 1.0, 0.4179], ["Ga", 0.6667, 0.1667, 0.4179], ["Ga", 0.8333, 0.5, 0.4179], ["Ga", 0.0, 0.8333, 0.4179], ["Ga", 1.0, 0.3333, 0.4179], ["N", 0.0, 0.5, 0.4047], ["N", 0.1667, 0.8333, 0.4047], ["N", 0.0, 0.0, 0.4047], ["N", 0.1667, 0.3333, 0.4047], ["N", 0.3333, 0.6667, 0.4047], ["N", 0.3333, 0.1667, 0.4047], ["N", 0.5, 0.5, 0.4047], ["N", 0.6667, 0.8333, 0.4047], ["N", 0.5, 0.0, 0.4047], ["N", 0.6667, 0.3333, 0.4047], ["N", 0.8333, 0.6667, 0.4047], ["N", 0.8333, 0.1667, 0.4047], ["Ga", 0.0, 0.5, 0.3644], ["Ga", 0.1667, 0.8333, 0.3644], ["Ga", 0.0, 0.0, 0.3644], ["Ga", 0.1667, 0.3333, 0.3644], ["Ga", 0.3333, 0.6667, 0.3644], ["Ga", 0.3333, 0.1667, 0.3644], ["Ga", 0.5, 0.5, 0.3644], ["Ga", 0.6667, 0.8333, 0.3644], ["Ga", 0.5, 0.0, 0.3644], ["Ga", 0.6667, 0.3333, 0.3644], ["Ga", 0.8333, 0.6667, 0.3644], ["Ga", 0.8333, 0.1667, 0.3644], ["N", 0.1667, 0.6667, 0.3512], ["N", 0.3333, 1.0, 0.3512], ["N", 0.1667, 0.1667, 0.3512], ["N", 0.3333, 0.5, 0.3512], ["N", 0.5, 0.8333, 0.3512], ["N", 0.5, 0.3333, 0.3512], ["N", 0.6667, 0.6667, 0.3512], ["N", 0.8333, 1.0, 0.3512], ["N", 0.6667, 0.1667, 0.3512], ["N", 0.8333, 0.5, 0.3512], ["N", 0.0, 0.8333, 0.3512], ["N", 1.0, 0.3333, 0.3512], ["H", 0.3333, 1.0, 0.3301], ["H", 0.1667, 0.1667, 0.3301], ["H", 0.3333, 0.5, 0.3301], ["H", 0.5, 0.8333, 0.3301], ["H", 0.6667, 0.6667, 0.3301], ["H", 0.6667, 0.1667, 0.3301], ["H", 0.8333, 0.5, 0.3301], ["H", 0.0, 0.8333, 0.3301], ["H", 1.0, 0.3333, 0.3301], ["Ga", 0.0016, 0.5054, 0.9995], ["Ga", 0.1672, 0.8452, 0.9964], ["Ga", 0.9953, 0.9973, 0.0021], ["Ga", 0.1675, 0.3367, 0.9999], ["Ga", 0.3306, 0.6692, 0.0009], ["Ga", 0.3381, 0.1732, 0.9991], ["Ga", 0.5042, 0.5078, 0.9997], ["Ga", 0.6697, 0.8385, 0.9997], ["Ga", 0.5043, 0.01, 0.9992], ["Ga", 0.6728, 0.3414, 0.0032], ["Ga", 0.8424, 0.6706, 0.0006], ["Ga", 0.8327, 0.1682, 0.0011], ["N", 0.1668, 0.675, 0.0119], ["N", 0.3365, 0.0046, 0.0125], ["N", 0.1666, 0.1681, 0.0119], ["N", 0.3343, 0.5032, 0.0132], ["N", 0.5004, 0.8386, 0.0121], ["N", 0.5016, 0.3413, 0.0135], ["N", 0.6739, 0.6734, 0.0124], ["N", 0.8313, 0.0024, 0.0145], ["N", 0.6686, 0.1702, 0.0144], ["N", 0.8397, 0.5044, 0.0149], ["N", 0.0042, 0.8375, 0.0145], ["N", 0.0005, 0.337, 0.0127], ["Ga", 0.1662, 0.6686, 0.0527], ["Ga", 0.3332, 0.9996, 0.0527], ["Ga", 0.167, 0.1668, 0.053], ["Ga", 0.3336, 0.5003, 0.0534], ["Ga", 0.5002, 0.8347, 0.053], ["Ga", 0.4995, 0.3343, 0.0535], ["Ga", 0.6682, 0.6678, 0.0531], ["Ga", 0.8327, 0.9999, 0.0541], ["Ga", 0.6665, 0.1663, 0.054], ["Ga", 0.8349, 0.5009, 0.0543], ["Ga", 0.0012, 0.8334, 0.0538], ["Ga", 0.9999, 0.3341, 0.0532], ["N", 0.0, 0.5, 0.0668], ["N", 0.1667, 0.8333, 0.0668], ["N", 0.0, 0.0, 0.0668], ["N", 0.1667, 0.3333, 0.0668], ["N", 0.3333, 0.6667, 0.0668], ["N", 0.3333, 0.1667, 0.0668], ["N", 0.5, 0.5, 0.0668], ["N", 0.6667, 0.8333, 0.0668], ["N", 0.5, 0.0, 0.0668], ["N", 0.6667, 0.3333, 0.0668], ["N", 0.8333, 0.6667, 0.0668], ["N", 0.8333, 0.1667, 0.0668], ["Ga", 0.0, 0.5, 0.1071], ["Ga", 0.1667, 0.8333, 0.1071], ["Ga", 0.0, 0.0, 0.1071], ["Ga", 0.1667, 0.3333, 0.1071], ["Ga", 0.3333, 0.6667, 0.1071], ["Ga", 0.3333, 0.1667, 0.1071], ["Ga", 0.5, 0.5, 0.1071], ["Ga", 0.6667, 0.8333, 0.1071], ["Ga", 0.5, 0.0, 0.1071], ["Ga", 0.6667, 0.3333, 0.1071], ["Ga", 0.8333, 0.6667, 0.1071], ["Ga", 0.8333, 0.1667, 0.1071], ["N", 0.1667, 0.6667, 0.1203], ["N", 0.3333, 1.0, 0.1203], ["N", 0.1667, 0.1667, 0.1203], ["N", 0.3333, 0.5, 0.1203], ["N", 0.5, 0.8333, 0.1203], ["N", 0.5, 0.3333, 0.1203], ["N", 0.6667, 0.6667, 0.1203], ["N", 0.8333, 1.0, 0.1203], ["N", 0.6667, 0.1667, 0.1203], ["N", 0.8333, 0.5, 0.1203], ["N", 0.0, 0.8333, 0.1203], ["N", 1.0, 0.3333, 0.1203], ["Ga", 0.1667, 0.6667, 0.1607], ["Ga", 0.3333, 1.0, 0.1607], ["Ga", 0.1667, 0.1667, 0.1607], ["Ga", 0.3333, 0.5, 0.1607], ["Ga", 0.5, 0.8333, 0.1607], ["Ga", 0.5, 0.3333, 0.1607], ["Ga", 0.6667, 0.6667, 0.1607], ["Ga", 0.8333, 1.0, 0.1607], ["Ga", 0.6667, 0.1667, 0.1607], ["Ga", 0.8333, 0.5, 0.1607], ["Ga", 0.0, 0.8333, 0.1607], ["Ga", 1.0, 0.3333, 0.1607], ["N", 0.0, 0.5, 0.1739], ["N", 0.1667, 0.8333, 0.1739], ["N", 0.0, 0.0, 0.1739], ["N", 0.1667, 0.3333, 0.1739], ["N", 0.3333, 0.6667, 0.1739], ["N", 0.3333, 0.1667, 0.1739], ["N", 0.5, 0.5, 0.1739], ["N", 0.6667, 0.8333, 0.1739], ["N", 0.5, 0.0, 0.1739], ["N", 0.6667, 0.3333, 0.1739], ["N", 0.8333, 0.6667, 0.1739], ["N", 0.8333, 0.1667, 0.1739], ["Ga", 0.0, 0.5, 0.2142], ["Ga", 0.1667, 0.8333, 0.2142], ["Ga", 0.0, 0.0, 0.2142], ["Ga", 0.1667, 0.3333, 0.2142], ["Ga", 0.3333, 0.6667, 0.2142], ["Ga", 0.3333, 0.1667, 0.2142], ["Ga", 0.5, 0.5, 0.2142], ["Ga", 0.6667, 0.8333, 0.2142], ["Ga", 0.5, 0.0, 0.2142], ["Ga", 0.6667, 0.3333, 0.2142], ["Ga", 0.8333, 0.6667, 0.2142], ["Ga", 0.8333, 0.1667, 0.2142], ["N", 0.1667, 0.6667, 0.2274], ["N", 0.3333, 1.0, 0.2274], ["N", 0.1667, 0.1667, 0.2274], ["N", 0.3333, 0.5, 0.2274], ["N", 0.5, 0.8333, 0.2274], ["N", 0.5, 0.3333, 0.2274], ["N", 0.6667, 0.6667, 0.2274], ["N", 0.8333, 1.0, 0.2274], ["N", 0.6667, 0.1667, 0.2274], ["N", 0.8333, 0.5, 0.2274], ["N", 0.0, 0.8333, 0.2274], ["N", 1.0, 0.3333, 0.2274], ["H", 0.3333, 1.0, 0.2485], ["H", 0.1667, 0.1667, 0.2485], ["H", 0.3333, 0.5, 0.2485], ["H", 0.5, 0.8333, 0.2485], ["H", 0.6667, 0.6667, 0.2485], ["H", 0.6667, 0.1667, 0.2485], ["H", 0.8333, 0.5, 0.2485], ["H", 0.0, 0.8333, 0.2485], ["H", 1.0, 0.3333, 0.2485], ["O", 0.7328, 0.7632, 0.7179], ["N", 0.1517, 0.865, 0.9577], ["O", 0.6069, 0.5664, 0.8598], ["O", 0.876, 0.5788, 0.6678], ["O", 0.0322, 0.0715, 0.7456], ["N", 0.366, 0.8399, 0.8686], ["Ta", 0.6759, 0.5711, 0.8249], ["Ge", 0.6484, 0.0775, 0.7272], ["O", 0.0223, 0.1485, 0.656], ["O", 0.6726, 0.7569, 0.8156], ["O", 0.935, 0.7788, 0.9155], ["O", 0.3446, 0.6502, 0.6131], ["O", 0.9246, 0.9371, 0.9669], ["O", 0.5143, 0.4712, 0.8039], ["Ta", 0.5602, 0.6852, 0.7333], ["O", 0.9973, 0.5169, 0.6148], ["Ta", 0.3136, 0.4638, 0.6347], ["Ta", 0.6401, 0.8823, 0.7975], ["O", 0.9655, 0.8599, 0.6589], ["N", 0.8565, 0.3276, 0.8652], ["O", 0.4313, 0.8289, 0.6582], ["O", 0.0919, 0.8593, 0.766], ["O", 0.4708, 0.3164, 0.7031], ["Ge", 0.856, 0.3481, 0.902], ["Ta", 0.0046, 0.672, 0.9356], ["O", 0.2122, 0.3721, 0.8689], ["O", 0.1284, 0.0764, 0.924], ["Ta", 0.4101, 0.4865, 0.8737], ["Ge", 0.875, 0.1588, 0.6492], ["O", 0.7451, 0.5302, 0.7154], ["O", 0.2478, 0.3527, 0.7788], ["O", 0.224, 0.5578, 0.6576], ["O", 0.6935, 0.3524, 0.6176], ["Ta", 0.8511, 0.4539, 0.6392], ["O", 0.6555, 0.817, 0.6181], ["O", 0.8182, 0.136, 0.9635], ["Ta", 0.1669, 0.4972, 0.7081], ["O", 0.1806, 0.7227, 0.9159], ["O", 0.8167, 0.6507, 0.6161], ["Ge", 0.6216, 0.9478, 0.6324], ["O", 0.4937, 0.8601, 0.9217], ["O", 0.1582, 0.3363, 0.9617], ["N", 0.3674, 0.1809, 0.9606], ["O", 0.9879, 0.4181, 0.7059], ["O", 0.4035, 0.3066, 0.8776], ["O", 0.2391, 0.0812, 0.7211], ["O", 0.2001, 0.3353, 0.7076], ["Ge", 0.754, 0.2374, 0.7812], ["O", 0.1871, 0.7866, 0.8181], ["O", 0.808, 0.0804, 0.723], ["O", 0.6344, 0.8421, 0.9611], ["O", 0.5429, 0.0606, 0.9601], ["Ta", 0.1431, 0.4523, 0.784], ["O", 0.276, 0.5993, 0.8017], ["Ge", 0.4199, 0.396, 0.7731], ["O", 0.8233, 0.9935, 0.7823], ["Ta", 0.0418, 0.7204, 0.7942], ["Ta", 0.4778, 0.6786, 0.9424], ["O", 0.5044, 0.9779, 0.6151], ["O", 0.1956, 0.7985, 0.6214], ["O", 0.8769, 0.3144, 0.656], ["Ta", 0.2839, 0.2321, 0.6947], ["O", 0.0254, 0.5535, 0.7836], ["O", 0.7307, 0.3615, 0.7625], ["O", 0.3265, 0.6535, 0.962], ["Ta", 0.6068, 0.3596, 0.7336], ["O", 0.5214, 0.9104, 0.7161], ["O", 0.5137, 0.5585, 0.9628], ["O", 0.4281, 0.6444, 0.7034], ["O", 0.1816, 0.0568, 0.6105], ["N", 0.7183, 0.1677, 0.8145], ["N", 0.0223, 0.3541, 0.908], ["O", 0.4715, 0.4964, 0.615], ["O", 0.7035, 0.4188, 0.8307], ["O", 0.7223, 0.178, 0.9146], ["O", 0.8908, 0.6504, 0.9657], ["O", 0.8045, 0.9742, 0.9164], ["Ge", 0.2522, 0.0294, 0.9397], ["O", 0.3332, 0.3689, 0.6628], ["Ge", 0.2731, 0.716, 0.6376], ["O", 0.7102, 0.7011, 0.6653], ["O", 0.8729, 0.6806, 0.8115], ["Ge", 0.4008, 0.7864, 0.6941], ["Ge", 0.0767, 0.4006, 0.9418], ["O", 0.2231, 0.0955, 0.6661], ["Ta", 0.6839, 0.0282, 0.9371], ["N", 0.5325, 0.5146, 0.746], ["Ge", 0.4612, 0.1936, 0.8888], ["Ge", 0.7049, 0.2649, 0.8423], ["Ta", 0.326, 0.738, 0.8376], ["Ge", 0.0829, 0.0289, 0.6427], ["O", 0.6232, 0.2099, 0.7152], ["O", 0.9305, 0.2681, 0.7676], ["O", 0.9257, 0.9486, 0.6168], ["Ta", 0.0601, 0.3933, 0.8563], ["O", 0.1378, 0.5788, 0.8535], ["O", 0.4031, 0.6187, 0.8505], ["O", 0.4317, 0.5744, 0.9083], ["O", 0.6377, 0.0733, 0.7635], ["O", 0.167, 0.3354, 0.6136], ["O", 0.7946, 0.1144, 0.6156], ["O", 0.6862, 0.3537, 0.9661], ["Ge", 0.9005, 0.1036, 0.7542], ["Ta", 0.9453, 0.9409, 0.9298], ["O", 0.7166, 0.0163, 0.6631], ["O", 0.1956, 0.5208, 0.7462], ["Ge", 0.0893, 0.9544, 0.7371], ["O", 0.2252, 0.7038, 0.701], ["N", 0.3498, 0.0292, 0.9088], ["Ta", 0.8353, 0.6931, 0.6932], ["O", 0.554, 0.7783, 0.7654], ["O", 0.0309, 0.5114, 0.9603], ["O", 0.4543, 0.2666, 0.7608], ["O", 0.0514, 0.3499, 0.8193], ["O", 0.5744, 0.2967, 0.9157], ["Ge", 0.343, 0.8605, 0.9033], ["O", 0.5519, 0.167, 0.8625], ["Ge", 0.5418, 0.2287, 0.9491], ["O", 0.8781, 0.5061, 0.915], ["O", 0.994, 0.8175, 0.7137], ["O", 0.4857, 0.8697, 0.8155], ["Ge", 0.8126, 0.7836, 0.6356]]}, "definitions": "The barrier for holes is the channel's valence edge less the insulator's, and that for electrons is the insulator's conduction edge less the channel's. By our own rule, the glass's valence edge passes over one filled level for every 20 anions, which in oxides usually puts it 0.2 to 0.7 eV under the highest, and with nitrogen can put it further. Its conduction edge passes over up to as many empty levels that are spread over fewer than ten atoms.", "run_times": ["r²SCAN and HSE06 on the channel's crystal (4 atoms): 11 s on 16 vCPUs (Intel Xeon).", "melt, quench and vibrations of the glass with PET-MAD, 6 runs (107 atoms): 2,530 to 3,588 s each on 4 vCPUs (AMD EPYC).", "r²SCAN relaxation of the glass in the DFT code, 6 runs (107 atoms): 284 to 947 s each on 16 vCPUs (AMD EPYC, Intel Xeon).", "levels of the glass in the DFT code, once with HSE06 and twice with dielectric-dependent PBE0, 6 runs (107 atoms): 314 to 461 s each on 16 vCPUs (AMD EPYC, Intel Xeon).", "melt and quench of the insulator on the channel with PET-MAD, 10 runs (290 atoms): 833 to 2,041 s each on 16 vCPUs (AMD EPYC, Intel Xeon).", "r²SCAN relaxation of the stack in the DFT code, 10 runs (380 atoms): 496 to 804 s each on 16 vCPUs (AMD EPYC, Intel Xeon)."]}